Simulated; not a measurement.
{"material": "amorphous Hf₅₆Zr₃₆Sr₈ oxynitride with 45% N", "family": "amorphous high-κ oxides", "design": {"base": "Hf", "second": "Sr", "second_percent": 8, "third": "Zr", "third_percent": 36, "fourth": null, "fourth_percent": 0, "nitrogen": 45}, "nominal_atomic_percent": {"Hf": 21.81, "N": 27.47, "O": 33.58, "Sr": 3.12, "Zr": 14.02}, "method": "One cell of this glass, which learned potentials quenched from the melt and DFT then relaxed. One cell's values scatter about the glass's. Springs kept the hot anions from pairing. So fast a quench leaves more disorder than a real glass has, and the composition may really crystallise or unmix. VASP then calculated the cells in r²SCAN+rVV10 at one k-point, without spin. A cell counts as relaxed if no force is over 0.15 eV/Å. A learned potential proposes how the ions follow a strain or a field, and directions in which it slides are pinned. That can leave one cell's modulus a fifth too high. The moduli are Voigt's averages, an upper bound. Neighbours are counted within 1.32 times the cation's usual distance to its three nearest anions, and their means are over the cations. The mean bond length averages each kind of bond's median. The formation energy is from the elements' crystals and molecules, whose runs had their own cutoff and k-meshes, with no correction. The electrons' responses are plain r²SCAN's. The spectrum is of independent electrons on a finer mesh, with the empty bands raised by HSE06's shift. Tauc's line is fitted where α is 30,000 to 200,000 per cm, and no gap is given where it ends well below the cells' lowest transitions. The index is at 633 nm, from ε∞ in a finite field, with that spectrum's dispersion.", "check_against_measurements": {"summary": "Against measurements on dense films and bulk glasses of oxides and oxynitrides, this method's mean error, and its root-mean-square error in a change, were: density 1% low and 5% (45 cases); Young's modulus 18% low and 21% (29 cases); index 1% high and 3% (34 cases); dielectric constant κ 3% low and 37% (76 cases); Tauc gap 13% low and 23% (31 cases, and 1 with no value). Over amorphous materials of all sorts, they were 1% high and 2% for 50 bond lengths, and 1% high and 13% for 53 coordination numbers. No formation energy or thermal conductivity was compared.", "properties": {"density": {"bar": "met", "least_change_taken_as_resolved": "12%"}, "Young's modulus": {"bar": "missed, with an error in a change of 21% (23% among films), against a bar of 11% and 64% for predicting no change", "least_change_taken_as_resolved": "26%"}, "refractive index": {"bar": "missed, with an error in a change of 4.1% among films, against a bar of 3.5% and 19% for predicting no change", "least_change_taken_as_resolved": "7%"}, "dielectric constant κ": {"bar": "missed, with an error in a change of 37% (45% among films), against a bar of 15% and 90% for predicting no change", "least_change_taken_as_resolved": "57%"}, "Tauc gap": {"bar": "missed, with an error in a change of 23%, against a bar of 9% and 39% for predicting no change", "least_change_taken_as_resolved": "26%"}, "mean bond length": {"bar": "missed, with an error in a change of 2.7% among films, against a bar of 2% and 22% for predicting no change", "least_change_taken_as_resolved": "4%"}, "mean coordination number": {"bar": "missed, with an error in a change of 13% (15% among films), against a bar of 10% and 69% for predicting no change", "least_change_taken_as_resolved": "17%"}}}, "known_limit": "In the comparison with measurements, five of nine films with much La or Zr had a calculated κ of 1.6 to 1.8 times the measured one, though two of LaLuO₃ had a third too little. So a rise in κ that comes from adding either may not be real.", "atoms_in_the_cell": {"Hf": 23, "N": 28, "O": 35, "Sr": 3, "Zr": 14}, "density_g_per_cm3": 7.936, "youngs_modulus_gpa": 150.432, "mean_coordination": 5.85, "mean_bond_length_angstrom": 2.172, "formation_energy_ev_per_atom": -2.747, "static_dielectric_constant": 25.872, "refractive_index": 2.439, "tauc_gap_ev": 3.262, "bulk_modulus_gpa": 136.915, "shear_modulus_gpa": 57.117, "electronic_dielectric_constant": 5.582, "hse06_gap_between_levels_at_gamma_ev": 3.393, "failures": [], "structure_from_the_learned_potential": {"cubic_cell_side_angstrom": 11.14, "positions_angstrom": {"Hf": [[2.753, 4.933, 6.393], [3.456, 1.746, 0.904], [8.58, 7.935, 8.725], [0.497, 4.051, 1.499], [1.307, 7.182, 4.296], [5.492, 11.07, 5.892], [4.386, 7.457, 3.648], [4.281, 4.902, 0.774], [9.061, 5.288, 6.62], [8.632, 10.715, 10.777], [10.056, 10.127, 4.443], [7.159, 4.984, 9.526], [5.824, 2.005, 2.774], [0.629, 9.293, 1.626], [7.75, 8.038, 5.326], [0.082, 4.296, 4.59], [10.244, 6.469, 10.764], [5.631, 3.695, 7.014], [0.715, 7.396, 7.375], [9.307, 7.279, 2.656], [6.287, 5.107, 4.455], [10.054, 1.127, 2.067], [10.568, 10.448, 7.622]], "N": [[8.365, 9.063, 3.612], [4.572, 5.654, 2.682], [1.73, 3.415, 5.33], [6.56, 8.357, 9.116], [7.071, 3.636, 3.11], [0.135, 6.051, 5.836], [0.218, 4.711, 10.685], [3.914, 8.481, 8.087], [4.607, 8.641, 10.927], [5.371, 8.871, 2.466], [3.086, 5.872, 10.621], [5.903, 7.123, 5.054], [4.577, 11.105, 7.751], [7.947, 6.95, 7.118], [8.101, 3.678, 10.899], [7.312, 4.372, 6.065], [10.531, 7.162, 8.85], [6.06, 5.556, 0.069], [1.067, 9.524, 8.236], [5.863, 2.874, 9.048], [10.43, 7.896, 1.024], [8.259, 6.638, 10.31], [4.587, 4.301, 5.34], [2.369, 0.238, 1.57], [1.961, 9.026, 0.122], [3.037, 6.342, 4.921], [1.067, 5.376, 3.121], [2.548, 3.668, 1.505]], "O": [[6.008, 1.819, 6.334], [7.67, 9.304, 0.733], [9.217, 9.872, 9.043], [9.093, 0.596, 3.79], [10.784, 2.855, 3.069], [8.937, 4.388, 8.468], [10.076, 3.373, 6.026], [1.582, 8.587, 5.832], [5.204, 0.408, 1.569], [2.226, 1.047, 7.525], [3.974, 2.357, 3.256], [0.516, 3.552, 8.351], [10.933, 8.414, 3.569], [9.597, 9.212, 6.263], [6.709, 0.001, 10.113], [10.475, 10.745, 0.62], [8.729, 1.43, 9.947], [5.329, 2.93, 0.863], [2.528, 8.432, 2.867], [5.642, 5.562, 8.123], [8.076, 0.804, 1.379], [10.726, 1.18, 8.459], [2.637, 2.556, 10.18], [10.785, 2.327, 0.503], [6.384, 0.475, 4.008], [11.069, 0.364, 5.872], [8.764, 6.304, 4.519], [3.979, 0.474, 10.33], [3.687, 10.537, 5.236], [9.653, 5.316, 1.72], [0.185, 10.901, 3.024], [6.588, 9.461, 6.314], [2.107, 6.098, 8.045], [7.463, 6.791, 1.981], [3.466, 3.66, 7.847]], "Sr": [[1.274, 0.205, 10.225], [2.141, 0.848, 4.022], [8.162, 2.187, 5.215]], "Zr": [[2.785, 9.939, 7.074], [3.088, 4.392, 3.538], [7.664, 4.78, 1.447], [6.485, 7.636, 0.195], [2.939, 7.82, 9.968], [6.922, 10.144, 2.499], [1.976, 4.474, 9.602], [0.637, 2.185, 6.939], [3.946, 1.733, 8.671], [3.705, 9.726, 1.366], [5.23, 9.96, 9.367], [5.673, 7.455, 7.441], [6.777, 2.024, 10.601], [9.967, 3.051, 9.769]]}}, "structure_relaxed_by_dft": {"cubic_cell_side_angstrom": 11.134, "positions_angstrom": {"Hf": [[2.828, 4.912, 6.39], [3.477, 1.741, 0.916], [8.568, 7.961, 8.696], [0.519, 4.044, 1.48], [1.318, 7.199, 4.246], [5.478, 11.049, 5.89], [4.403, 7.455, 3.669], [4.287, 4.893, 0.765], [9.107, 5.302, 6.637], [8.631, 10.711, 10.801], [10.066, 10.11, 4.456], [7.163, 5.001, 9.494], [5.841, 2.005, 2.782], [0.611, 9.291, 1.629], [7.75, 8.047, 5.339], [0.07, 4.305, 4.559], [10.249, 6.465, 10.737], [5.662, 3.676, 7.001], [0.708, 7.377, 7.334], [9.289, 7.276, 2.631], [6.425, 5.142, 4.459], [10.06, 1.129, 2.089], [10.555, 10.457, 7.631]], "N": [[8.375, 9.045, 3.623], [4.591, 5.663, 2.674], [1.751, 3.456, 5.312], [6.539, 8.33, 9.119], [7.099, 3.634, 3.109], [0.022, 6.082, 5.792], [0.212, 4.69, 10.668], [3.889, 8.469, 8.067], [4.589, 8.633, 10.916], [5.347, 8.893, 2.485], [3.061, 5.875, 10.626], [5.877, 7.146, 5.099], [4.562, 11.092, 7.746], [7.933, 6.93, 7.115], [8.109, 3.671, 10.867], [7.351, 4.338, 6.088], [10.515, 7.161, 8.815], [6.07, 5.545, 0.054], [1.057, 9.516, 8.237], [5.846, 2.858, 9.04], [10.41, 7.899, 1.009], [8.255, 6.646, 10.287], [4.632, 4.316, 5.346], [2.368, 0.254, 1.586], [1.949, 9.045, 0.126], [3.028, 6.358, 4.923], [1.075, 5.378, 3.105], [2.578, 3.669, 1.532]], "O": [[6.012, 1.794, 6.346], [7.668, 9.282, 0.757], [9.23, 9.884, 9.066], [9.088, 0.567, 3.799], [10.789, 2.848, 3.067], [8.953, 4.393, 8.465], [10.089, 3.372, 6.005], [1.518, 8.599, 5.807], [5.202, 0.414, 1.574], [2.215, 1.046, 7.502], [3.99, 2.352, 3.264], [0.517, 3.57, 8.326], [10.899, 8.397, 3.551], [9.55, 9.219, 6.292], [6.706, 11.116, 10.138], [10.469, 10.749, 0.643], [8.725, 1.411, 9.942], [5.348, 2.924, 0.874], [2.501, 8.429, 2.863], [5.636, 5.549, 8.118], [8.069, 0.81, 1.392], [10.718, 1.198, 8.454], [2.65, 2.574, 10.196], [10.797, 2.313, 0.504], [6.383, 0.473, 4.022], [11.045, 0.375, 5.877], [8.592, 6.254, 4.493], [3.964, 0.46, 10.326], [3.676, 10.503, 5.225], [9.667, 5.326, 1.709], [0.194, 10.89, 3.037], [6.572, 9.446, 6.341], [2.102, 6.087, 8.014], [7.445, 6.775, 1.974], [3.461, 3.648, 7.859]], "Sr": [[1.25, 0.236, 10.244], [2.143, 0.861, 4.035], [8.18, 2.131, 5.271]], "Zr": [[2.761, 9.944, 7.061], [3.115, 4.393, 3.548], [7.675, 4.765, 1.43], [6.475, 7.625, 0.178], [2.921, 7.82, 9.962], [6.926, 10.141, 2.512], [1.98, 4.475, 9.562], [0.624, 2.194, 6.92], [3.943, 1.732, 8.672], [3.697, 9.731, 1.37], [5.235, 9.957, 9.351], [5.633, 7.439, 7.409], [6.783, 2.016, 10.586], [9.972, 3.044, 9.768]]}}, "run_times": ["melt and quench on the learned potential PET-MAD-S 1.6 (with VASP's single points, to correct its pressure), 6 runs (100 to 103 atoms): 10,131 to 13,325 s each on 4 vCPUs (AMD EPYC).", "r²SCAN+rVV10 relaxation in VASP, 6 runs (100 to 103 atoms): 281 to 1,862 s each on 16 vCPUs (AMD EPYC, Intel Xeon).", "r²SCAN response to a field in VASP, 4 runs (100 to 103 atoms): 1,172 to 2,588 s each on 16 vCPUs (AMD EPYC, Intel Xeon).", "r²SCAN+rVV10 force constants in VASP, 4 runs (100 to 103 atoms): 473 to 819 s each on 16 vCPUs (AMD EPYC).", "r²SCAN+rVV10 elastic constants in VASP, 6 runs (100 to 103 atoms): 718 to 1,952 s each on 16 vCPUs (AMD EPYC, Intel Xeon).", "HSE06 levels in VASP, 4 runs (100 to 103 atoms): 171 to 562 s each on 16 vCPUs (AMD EPYC, Intel Xeon).", "r²SCAN optical spectrum in VASP, 4 runs (100 to 103 atoms): 710 to 1,442 s each on 16 vCPUs (AMD EPYC, Intel Xeon)."]}